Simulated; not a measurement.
{"formula": "YBi2MnO6", "space_group": "P1", "property": "electronic permittivity and Born charges", "method": {"name": "HSE06 perturbation theory, with the ions held, on the structure from r²SCAN+U (U = 1.7 eV on Mn), in its magnetic order", "program": "dft", "known_error": "In our tests of HSE06 on 15 magnetic insulators, beside four in which it gave no value or didn't finish, the electronic permittivity was typically 6% from the measured one, and no crystal's mean error was much over 10%, except in two compounds of Eu, whose values were 20 and 51% too high."}, "notes": ["The indices and the reflectance, at normal incidence, hold well below the gap and above the vibrations, and the polarisability is by Clausius and Mossotti's relation. A single permittivity is a mean over directions, and the single index and the reflectance follow from the mean electronic permittivity. The principal indices are listed lowest first, and the birefringence is their spread.", "Tensors have x along a and y in the plane of a and b, and a Born tensor is that of the atom at its site's listed position, with a row for each direction of the field. An element's sites are numbered in the structure's order.", "The structure's stability wasn't tested in HSE06.", "The values leave out spin–orbit coupling.", "The remaining notes are on the crystal's structure and ground state.", "In our tests on oxides, the gap in r²SCAN with a U missed measured ones by 0.5 eV on average, and was about as often too wide as too narrow.", "r²SCAN+U can choose the wrong magnetic order, or give one to a crystal that really has none."], "caution": "The crystal's structure or ground state is in some doubt; see the notes after the results.", "values": {"electronic_permittivity": 5.04, "refractive_index": 2.24, "principal_refractive_indices": [2.114, 2.291, 2.323], "birefringence": 0.209, "reflectance_below_the_gap": 0.147, "electronic_polarisability_Å3_per_formula_unit": 19.9, "electronic_permittivity_tensor": [[5.33, 0.06, -0.09], [0.06, 5.29, -0.11], [-0.09, -0.11, 4.49]], "born_charges_e": [{"site": "Y", "mean": 4.05, "tensor": [[4.03, -0.08, -0.28], [0.19, 4.3, -0.29], [-0.34, -0.22, 3.82]]}, {"site": "Bi1", "mean": 4.03, "tensor": [[3.97, -0.16, 0.6], [0.27, 4.58, -0.01], [0.09, -0.16, 3.55]]}, {"site": "Bi2", "mean": 4.23, "tensor": [[4.84, 0.47, -0.88], [-0.2, 4.24, -0.33], [-0.43, -0.24, 3.6]]}, {"site": "Mn", "mean": 3.34, "tensor": [[3.98, -0.05, 0.01], [0.16, 3.54, -0.08], [0.06, -0.1, 2.5]]}, {"site": "O1", "mean": -2.77, "tensor": [[-2.57, 0.66, 0.34], [0.81, -3.03, 0.25], [0.46, 0.46, -2.7]]}, {"site": "O2", "mean": -2.5, "tensor": [[-3.01, 0.71, -0.31], [0.81, -2.09, -0.15], [-0.23, -0.27, -2.42]]}, {"site": "O3", "mean": -2.51, "tensor": [[-2.3, -0.73, 0.03], [-0.89, -2.54, -0.23], [0.45, -0.18, -2.68]]}, {"site": "O4", "mean": -2.65, "tensor": [[-3.05, -0.13, 0.3], [-0.11, -3.26, 0.23], [0.04, 0.17, -1.64]]}, {"site": "O5", "mean": -2.63, "tensor": [[-3.08, 0.23, 0.16], [0.14, -3.05, 0.54], [0.09, 0.35, -1.77]]}, {"site": "O6", "mean": -2.59, "tensor": [[-2.81, -0.93, 0.03], [-1.18, -2.7, 0.05], [-0.18, 0.2, -2.25]]}]}, "structure": {"cell": {"a": 5.543, "b": 5.789, "c": 6.037, "alpha": 118.32, "beta": 117.33, "gamma": 90.26}, "sites": [["Y", "1a", 0, 0, 0], ["Bi", "1a", 0.2503, 0.829, 0.549], ["Bi", "1a", 0.7973, 0.3465, 0.5756], ["Mn", "1a", 0.4947, 0.465, 0.9579], ["O", "1a", 0.1418, 0.157, 0.46], ["O", "1a", 0.1974, 0.6372, 0.9675], ["O", "1a", 0.3363, 0.1717, 0.9736], ["O", "1a", 0.6321, 0.6754, 0.8476], ["O", "1a", 0.7343, 0.2431, 0.8763], ["O", "1a", 0.8411, 0.6943, 0.4867]], "relaxed_in": "r²SCAN+U (U = 1.7 eV on Mn)", "starting_structure": "a calculated one from the Alexandria database"}, "ground_state": {"method": "r²SCAN+U", "program": "dft", "energy_above_hull_meV_per_atom": 90, "magnetic_order": "ferromagnetic", "kind_of_order_is_decided_in_this_method": false}, "notes_on_the_results": {"notes": ["The remaining notes are on the crystal's structure and ground state.", "The magnetic order is undecided, since the lowest states are too close to rank with confidence.", "The gap depends on the order: in r²SCAN+U and on the same k-points, another state, with opposed spins and no net moment, has a gap that is 0.08 eV wider."]}, "run_times": {"this_property": ["HSE06 single point (10 atoms, 36 k-points, spin-polarised): 86 s on 16 vCPUs (Intel Xeon).", "HSE06 DFPT permittivity and Born charges with their ground state (10 atoms, 36 k-points, further k-points of its own for the field's response, spin-polarised): 4.6 min on 16 vCPUs (Intel Xeon).", "Together these used 97 vCPU-minutes."]}}